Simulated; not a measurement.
{"formula": "K6HgF8", "space_group": "R-3", "property": "band gap", "method": {"name": "HSE06, without phonons or spin–orbit coupling, but for the values that name the coupling", "program": "dft"}, "notes": ["The change that spin–orbit coupling makes to the gap is from HSE06 made self-consistent with it.", "Coordinates of k are in the reciprocal axes of the conventional cell."], "structure": {"cell": {"a": 7.698, "c": 15.709}, "sites": [["K", "18f", 0.0182, 0.4072, 0.9174], ["Hg", "3a", 0, 0, 0], ["F", "6c", 0, 0, 0.3395], ["F", "18f", 0.01, 0.2522, 0.0846]], "relaxed_in": "r²SCAN", "starting_structure": "a calculated one from the Alexandria database"}, "values": {"band_gap_eV": 5.36, "gap_type": "indirect", "valence_top_at": "zone-boundary point k = (0.5, 0, 0.5)", "conduction_bottom_at": "Γ", "least_direct_gap_eV": 5.4, "least_direct_gap_at": "Γ", "band_gap_with_spin_orbit_eV": 5.27, "gap_type_with_spin_orbit": "indirect, but nearly direct", "least_direct_gap_with_spin_orbit_eV": 5.3}, "ground_state": {"method": "r²SCAN", "program": "dft", "energy_above_hull_meV_per_atom": 36, "band_gap_eV": 4.02, "band_gap_with_spin_orbit_eV": 3.93, "magnetic_order": "none"}, "notes_on_the_results": {"on_the_method": {"known_error": "In our tests on ten ionic halides to which it gave 4 to 6 eV, HSE06 was 1.1 to 2.6 eV narrower than the measured band gap."}}, "run_times": {"this_property": ["HSE06 single point with band energies, 2 runs (15 atoms, 3×3×3 k-mesh): 28 s (bands at 1 k-point) and 31 s (bands at 3 k-points) on 16 vCPUs (Intel Xeon).", "HSE06+SOC single point with band energies (15 atoms, 3×3×3 k-mesh, bands at 1 k-point): 2.1 min on 32 vCPUs (Intel Xeon).", "Together these used 85 vCPU-minutes."]}}